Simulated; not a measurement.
{"formula": "Ti3FeAl3Si2", "space_group": "P-62m", "property": "relaxed structure and formation energy", "method": {"name": "r²SCAN", "program": "dft", "known_error": "On magnetic metals in our tests, it missed measured formation enthalpies by 0.08 eV per atom and volumes by 2% on average. Its competing phases and elements may have used any of our builds. Put on one zero, their energies agreed within 0.13 meV per atom in nine of ten, but about one magnetic run in fifty ended in another state."}, "notes": ["A learned potential took the relaxation's first steps, and DFT finished it. No distortion of lower symmetry was looked for, except any that an order of spins or orbitals brings, so the crystal may be unstable against one.", "The hull is built from a list of measured and predicted phases of these elements, in the same method. Most of those were relaxed by a learned potential and then loosely by DFT, which in a few left the potential's cell as it was.", "In our tests the cohesive energies of 22 transition metals missed by 0.4 eV per atom on average, and a compound carries its elements' errors in proportion.", "The states at the Fermi level are averaged over about 0.1 eV.", "Our list of phases has no other structure of this formula, so none was compared.", "r²SCAN puts the magnetic metals Cr, Fe and Co too low in energy beside many of their compounds, so one that has been made can seem unstable, most of all where that element is among its competing phases. In our tests, the formation energies of CoSb, Co₂P, Zr₂Co, HfCo₂, FeGe, FeSi and Cr₃Si lay about 0.1 to 0.2 eV per atom above measured ones, but those of Pt's alloys with Cr or Fe (CrPt₃, FePt, FePt₃ and Fe₃Pt) lay about as far below.", "r²SCAN can give a metal moments that are too large, or that the real one lacks, and can choose the wrong order."], "structure": {"cell": {"a": 6.407, "c": 3.725}, "sites": [["Ti", "3f", 0.3956, 0, 0], ["Fe", "1a", 0, 0, 0], ["Al", "3g", 0.7562, 0, 0.5], ["Si", "2d", "1/3", "2/3", 0.5]], "relaxed_in": "r²SCAN", "before_relaxation": {"source": "a calculated one from the Alexandria database", "space_group": "P-62m", "cell": {"a": 6.436, "c": 3.723}, "sites": [["Ti", "3f", 0.3954, 0, 0], ["Fe", "1a", 0, 0, 0], ["Al", "3g", 0.757, 0, 0.5], ["Si", "2d", "1/3", "2/3", 0.5]]}}, "values": {"formation_energy_eV_per_atom": -0.484, "energy_above_hull_meV_per_atom": 105, "cohesive_energy_eV_per_atom": 4.8, "band_gap_eV": 0.0, "states_at_fermi_level_per_eV_per_atom": 0.58, "unenhanced_sommerfeld_coefficient_mJ_per_K2_per_mol_of_atoms": 1.38, "density_g_per_cm3": 4.22, "volume_Å3_per_atom": 14.71, "magnetic_order": "antiferromagnetic", "kind_of_order_is_decided_in_this_method": true, "net_moment_μB_per_formula_unit": 0.0, "dimensions_of_bonding": 3, "is_polar": false, "nearest_neighbours_Å": {"Fe–Al": 2.43, "Al–Si": 2.47, "Ti–Fe": 2.53}, "neighbours": {"Ti": "1 Fe at 2.53 Å, 4 Si at 2.71 Å, 6 Al (4 at 2.89 and 2 at 2.97 Å) and 4 Ti at 3.41 Å", "Fe": "6 Al at 2.43 Å and 3 Ti at 2.53 Å", "Al": "2 Fe at 2.43 Å, 2 Si at 2.47 Å, 2 Al at 2.70 Å and 6 Ti (4 at 2.89 and 2 at 2.97 Å)", "Si": "3 Al at 2.47 Å and 6 Ti at 2.71 Å"}, "shortest_distances_of_other_pairs_Å": {"Si–Si": 3.7, "Fe–Fe": 3.73}, "lowest_mixture_of_other_formulas": [{"formula": "TiAl3", "space_group": "I4/mmm", "share_of_atoms": 0.444, "formation_energy_eV_per_atom": -0.44}, {"formula": "TiFeSi", "space_group": "P-62m", "share_of_atoms": 0.333, "formation_energy_eV_per_atom": -0.649, "structure_is_from": "the Materials Project"}, {"formula": "TiSi", "space_group": "Pnma", "share_of_atoms": 0.222, "formation_energy_eV_per_atom": -0.796, "structure_is_from": "the Materials Project"}], "energy_above_that_mixture_meV_per_atom": 105}, "notes_on_the_results": {"notes": ["The formation energy is relative to ω-Ti (lower in r²SCAN than its usual form), ferromagnetic bcc Fe, fcc Al and diamond Si.", "Against the structure on which the magnetic orders were first compared, the lowest one's relaxation shifts atoms by up to 0.05 Å."]}, "run_times": {"relaxation_and_ground_state": ["The learned potential PET-OMat, first guess at the structure, which DFT may not use (9 atoms): 8 s on 4 vCPUs (AMD EPYC).", "r²SCAN single point, 14 runs: from 10 s (9 atoms, 360 k-points, light settings) to 88 s (9 atoms, 832 k-points, spin-polarised) on 4 vCPUs (Intel Xeon), summing to 9.2 min.", "r²SCAN single point, 8 runs (18 atoms, spin-polarised): from 11 s to 20 s (both of those: 180 k-points, light settings) on 16 vCPUs, summing to 1.9 min.", "r²SCAN relaxation, 4 runs (spin-polarised): from 16 s to 18 s (both of those: 18 atoms, 180 k-points, 6 steps) on 16 vCPUs (AMD EPYC), summing to 68 s.", "r²SCAN single point, 3 runs (9 atoms, spin-polarised, light settings): from 2.2 min (243 k-points) to 2.9 min (270 k-points) on 4 vCPUs (Intel Xeon), summing to 8.0 min.", "r²SCAN single point with band energies (18 atoms, 448 k-points, bands at 88 k-points, spin-polarised): 32 s on 16 vCPUs (AMD EPYC).", "Together these used 2.1 vCPU-hours."]}}